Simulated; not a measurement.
{"material": "amorphous La₀.₇Al₀.₃O₀.₉₁N₀.₃₉ on Ge", "family": "amorphous insulators on silicon, germanium and other cubic channels", "design": {"channel": "Ge", "host": "La", "guest": "Al", "share": 0.3, "nitrogen": 0.3}, "what": "one periodic stack of amorphous La₀.₇Al₀.₃O₀.₉₁N₀.₃₉ and Ge(001), with two interfaces", "formula": "Al16La37Ge88N25O58", "method": "A stack is periodic, with two abrupt interfaces on Ge(001), and has no native oxide, interlayer, hydrogen or fixed charge. The insulator has just enough extra anions to take the electrons of the faces' cut bonds. The insulator was melted and quenched between the faces by the learned potential PET-MAD, with every mass set to 25 u, under restraints that keep the channel whole, its back bonds free of anions, the anions apart and the film unpolarised. Then r²SCAN relaxed it for up to about eight steps at one k-point, with the channel's inner planes held, and lined up the two sides by the potentials at their atoms. The insulator's edges are medians over 6 cells of the glass alone, which PET-MAD quenched and r²SCAN relaxed. They are from PBE0 with 1/ε∞ of exact exchange, in one snapshot of PET-MAD's zero-point and 300 K vibrations. The channel's edges are HSE06's at r²SCAN's lattice, with the valence edge raised as spin–orbit coupling raises r²SCAN's. The code is our DFT code, but for the channel's lattice and spin–orbit shift and the glass's ε∞, which are VASP's.", "check_against_measurements": {"summary": "This method failed its check, against internal photoemission from one group on 12 channels and photoemission from seven groups on silicon. Between channels, a change in the insulator's conduction edge over the channel's valence edge was 0.68 eV off (root mean square), where 0.5 was allowed and predicting no change gives 0.70. A change of insulator was 0.69 eV off for electrons, against 0.64, and 0.87 for holes, against 0.92. Without silica, both were about twice as far off as predicting no change. Against internal photoemission, the conduction edges of insulators other than silica lay 0.5 eV too low on silicon, on average, and 0.5 eV too high on germanium. Barriers for holes were 0.7 eV too high on average, and Al₂O₃'s and HfO₂'s on silicon 0.9 to 2.3 eV too high. Nine of the alloy channels weren't compared, SiGe among them. The channel's gap, which the barrier for electrons subtracts, is unchecked, as are the density, the permittivity and the bonds.", "properties": {}}, "caveats": ["The potential feels no long-range field, and it sets where the ions near the interface end up, and so the interface's dipole. Melting eight pairs again in r²SCAN moved their mean barriers by up to 0.7 eV, and the standard errors leave that out.", "A stack has a gap if r²SCAN gives it over 0.3 eV at its one k-point. The others are averaged in, and the mean is unsound if they are the majority.", "By our own rule, a cell is partly crystallised if its cations' strongest Bragg peak is over half a perfect crystal's. Glassy ones have 0.15 to 0.4 of it, and some lie between.", "The hybrid's gaps of these glasses can miss those of real films by about 2 eV either way. Silica's is 9.9 eV against a measured 8.9 (Afanas'ev and Stesmans, 2000)."], "against_photoemission": "This very pair wasn't compared. In the check's Hf₂La₂O₇ on Ge, the insulator's conduction edge over the channel's valence edge is 0.71 eV above one group's measured value, and the barrier for holes is 0.65 eV below what follows from that group's gap of the insulator. Nitrogen moves the valence edge, and this design may miss by another amount.", "this_stack": {"electron_barrier_ev": null, "hole_barrier_ev": null, "r2scan_gap_at_one_k_point_ev": 0.071}, "mean_of_all_stacks": {"electron_barrier_ev": null, "hole_barrier_ev": null, "percent_with_a_gap": 20.0}, "partly_crystallised": false, "strongest_bragg_peak_of_the_cations": 0.195, "mean_atom_of_the_channel_faces": {"bonds_to_insulator_anions": 1.688, "bonds_to_insulator_cations": 0.0, "bonds_along_the_face": 0.125, "share_with_under_four_bonds": 0.25}, "largest_force_left_ev_angstrom": 0.231, "quench_ps": 13.8, "structure_from_learned_potential": {"lattice_angstrom": [[11.361, 0.0, 0.0], [0.0, 11.361, 0.0], [0.0, 0.0, 33.508]], "sites_fractional": [["Ge", 0.9603, 0.9574, 0.4366], ["Ge", 0.3056, 0.2936, 0.4193], ["Ge", 0.9868, 0.4763, 0.4232], ["Ge", 0.2687, 0.7809, 0.4277], ["Ge", 0.4836, 0.9762, 0.4202], ["Ge", 0.7774, 0.2705, 0.4259], ["Ge", 0.4577, 0.4576, 0.4209], ["Ge", 0.7402, 0.7567, 0.4276], ["Ge", 0.1315, 0.3724, 0.3798], ["Ge", 0.3787, 0.1256, 0.38], ["Ge", 0.1134, 0.8764, 0.3864], ["Ge", 0.3714, 0.6287, 0.382], ["Ge", 0.6269, 0.374, 0.3832], ["Ge", 0.8779, 0.1131, 0.3855], ["Ge", 0.627, 0.8696, 0.3785], ["Ge", 0.871, 0.6302, 0.3851], ["Ge", 0.9989, 0.2438, 0.3406], ["Ge", 0.2432, 0.9995, 0.3412], ["Ge", 0.0003, 0.748, 0.341], ["Ge", 0.2504, 0.5034, 0.3386], ["Ge", 0.505, 0.2498, 0.3387], ["Ge", 0.7509, 0.0024, 0.3396], ["Ge", 0.4992, 0.746, 0.3382], ["Ge", 0.7507, 0.5021, 0.3408], ["Ge", 0.125, 0.125, 0.2967], ["Ge", 0.375, 0.375, 0.2967], ["Ge", 0.125, 0.625, 0.2967], ["Ge", 0.375, 0.875, 0.2967], ["Ge", 0.625, 0.125, 0.2967], ["Ge", 0.875, 0.375, 0.2967], ["Ge", 0.625, 0.625, 0.2967], ["Ge", 0.875, 0.875, 0.2967], ["Ge", 0.0, 0.0, 0.2543], ["Ge", 0.25, 0.25, 0.2543], ["Ge", 0.0, 0.5, 0.2543], ["Ge", 0.25, 0.75, 0.2543], ["Ge", 0.5, 0.0, 0.2543], ["Ge", 0.75, 0.25, 0.2543], ["Ge", 0.5, 0.5, 0.2543], ["Ge", 0.75, 0.75, 0.2543], ["Ge", 0.125, 0.375, 0.2119], ["Ge", 0.375, 0.125, 0.2119], ["Ge", 0.125, 0.875, 0.2119], ["Ge", 0.375, 0.625, 0.2119], ["Ge", 0.625, 0.375, 0.2119], ["Ge", 0.875, 0.125, 0.2119], ["Ge", 0.625, 0.875, 0.2119], ["Ge", 0.875, 0.625, 0.2119], ["Ge", 0.0, 0.25, 0.1695], ["Ge", 0.25, 0.0, 0.1695], ["Ge", 0.0, 0.75, 0.1695], ["Ge", 0.25, 0.5, 0.1695], ["Ge", 0.5, 0.25, 0.1695], ["Ge", 0.75, 0.0, 0.1695], ["Ge", 0.5, 0.75, 0.1695], ["Ge", 0.75, 0.5, 0.1695], ["Ge", 0.125, 0.125, 0.1271], ["Ge", 0.375, 0.375, 0.1271], ["Ge", 0.125, 0.625, 0.1271], ["Ge", 0.375, 0.875, 0.1271], ["Ge", 0.625, 0.125, 0.1271], ["Ge", 0.875, 0.375, 0.1271], ["Ge", 0.625, 0.625, 0.1271], ["Ge", 0.875, 0.875, 0.1271], ["Ge", 0.9988, 0.0073, 0.0829], ["Ge", 0.242, 0.2547, 0.081], ["Ge", 0.0029, 0.5004, 0.0851], ["Ge", 0.2599, 0.7409, 0.0836], ["Ge", 0.4944, 0.0037, 0.0822], ["Ge", 0.7546, 0.2427, 0.0819], ["Ge", 0.5046, 0.494, 0.085], ["Ge", 0.7467, 0.7545, 0.0865], ["Ge", 0.1293, 0.4004, 0.0358], ["Ge", 0.3572, 0.1186, 0.0385], ["Ge", 0.1287, 0.8701, 0.0464], ["Ge", 0.4015, 0.6266, 0.0403], ["Ge", 0.6162, 0.3613, 0.0411], ["Ge", 0.8908, 0.1396, 0.0341], ["Ge", 0.6236, 0.873, 0.0422], ["Ge", 0.8742, 0.6287, 0.0476], ["Ge", 0.9804, 0.3468, 0.9823], ["Ge", 0.2328, 0.9794, 0.994], ["Ge", 0.9909, 0.7626, 0.005], ["Ge", 0.3034, 0.49, 0.9921], ["Ge", 0.4616, 0.2601, 0.9946], ["Ge", 0.773, 0.9732, 0.0011], ["Ge", 0.5478, 0.7275, 0.9934], ["Ge", 0.7406, 0.5067, 0.0069], ["La", 0.2325, 0.236, 0.6763], ["N", 0.0512, 0.3136, 0.9366], ["O", 0.0576, 0.8072, 0.7989], ["La", 0.9372, 0.9919, 0.9295], ["O", 0.4026, 0.7724, 0.6206], ["N", 0.1237, 0.6112, 0.6141], ["O", 0.0945, 0.8536, 0.5919], ["Al", 0.0388, 0.7095, 0.5796], ["N", 0.8734, 0.8553, 0.9827], ["La", 0.8272, 0.248, 0.7493], ["O", 0.3035, 0.5898, 0.9511], ["La", 0.2249, 0.5978, 0.7251], ["Al", 0.157, 0.6001, 0.4965], ["O", 0.506, 0.4743, 0.6157], ["O", 0.5626, 0.119, 0.5434], ["N", 0.8956, 0.3618, 0.4448], ["Al", 0.9307, 0.3884, 0.6663], ["N", 0.2834, 0.2697, 0.4725], ["O", 0.5593, 0.8255, 0.8797], ["La", 0.0167, 0.0142, 0.8177], ["N", 0.016, 0.0343, 0.479], ["La", 0.7217, 0.5233, 0.6072], ["La", 0.6315, 0.3643, 0.5159], ["O", 0.8686, 0.8828, 0.6588], ["O", 0.4216, 0.9679, 0.802], ["O", 0.1969, 0.3375, 0.6125], ["La", 0.2588, 0.9261, 0.7433], ["N", 0.6398, 0.6903, 0.6669], ["Al", 0.6897, 0.5597, 0.7014], ["La", 0.7083, 0.4948, 0.8331], ["O", 0.1952, 0.0265, 0.6838], ["O", 0.9272, 0.815, 0.8964], ["La", 0.8314, 0.7044, 0.5151], ["N", 0.4734, 0.4713, 0.4747], ["O", 0.0675, 0.5751, 0.9032], ["O", 0.724, 0.6321, 0.8919], ["La", 0.9644, 0.449, 0.5383], ["La", 0.5047, 0.9892, 0.9189], ["Al", 0.7176, 0.1671, 0.8448], ["La", 0.9529, 0.6867, 0.6643], ["Al", 0.4746, 0.4715, 0.6671], ["O", 0.7756, 0.0522, 0.7361], ["O", 0.3978, 0.6035, 0.6785], ["N", 0.0441, 0.2422, 0.5389], ["La", 0.7245, 0.8616, 0.5997], ["Al", 0.0675, 0.2609, 0.5927], ["N", 0.7677, 0.5071, 0.5347], ["La", 0.0365, 0.6202, 0.8285], ["La", 0.0444, 0.0149, 0.5511], ["O", 0.0709, 0.0583, 0.883], ["Al", 0.7694, 0.7025, 0.7723], ["N", 0.6562, 0.6142, 0.9769], ["N", 0.6518, 0.0398, 0.6466], ["O", 0.5476, 0.0408, 0.463], ["N", 0.8232, 0.5048, 0.6744], ["O", 0.5187, 0.1899, 0.9508], ["La", 0.4821, 0.2512, 0.6025], ["La", 0.3905, 0.0983, 0.5104], ["Al", 0.9187, 0.3172, 0.8327], ["O", 0.0997, 0.0482, 0.9726], ["N", 0.81, 0.275, 0.869], ["O", 0.0458, 0.1256, 0.6179], ["O", 0.0318, 0.9729, 0.7457], ["La", 0.6134, 0.0203, 0.78], ["N", 0.3806, 0.8825, 0.4461], ["La", 0.2734, 0.9303, 0.6195], ["N", 0.2621, 0.6846, 0.4688], ["La", 0.4741, 0.295, 0.7452], ["N", 0.0378, 0.6616, 0.527], ["O", 0.72, 0.2242, 0.4729], ["O", 0.4028, 0.3343, 0.6707], ["La", 0.473, 0.6934, 0.4854], ["O", 0.3564, 0.0948, 0.8776], ["Al", 0.5069, 0.0389, 0.6729], ["O", 0.2758, 0.3036, 0.7399], ["O", 0.7327, 0.0356, 0.9524], ["La", 0.0671, 0.235, 0.4718], ["La", 0.2095, 0.7441, 0.9246], ["Al", 0.3463, 0.0868, 0.8248], ["O", 0.2351, 0.3469, 0.8803], ["O", 0.0701, 0.4937, 0.4684], ["O", 0.8289, 0.0254, 0.5688], ["O", 0.6907, 0.5864, 0.7528], ["O", 0.8665, 0.7655, 0.7362], ["O", 0.7802, 0.0261, 0.8332], ["La", 0.7151, 0.0285, 0.5047], ["La", 0.7178, 0.275, 0.9305], ["O", 0.3272, 0.7443, 0.7602], ["La", 0.5225, 0.6142, 0.9088], ["O", 0.6764, 0.3125, 0.5893], ["O", 0.5856, 0.4396, 0.7018], ["O", 0.9054, 0.2407, 0.6833], ["O", 0.5955, 0.4127, 0.9013], ["Al", 0.3451, 0.397, 0.503], ["N", 0.3638, 0.3597, 0.9687], ["N", 0.8358, 0.6598, 0.819], ["O", 0.3932, 0.2364, 0.8126], ["O", 0.661, 0.2177, 0.7956], ["O", 0.2476, 0.4997, 0.5249], ["O", 0.0811, 0.4348, 0.6796], ["O", 0.2645, 0.029, 0.5587], ["N", 0.1078, 0.7568, 0.71], ["O", 0.6646, 0.8203, 0.7829], ["O", 0.4699, 0.6567, 0.5459], ["Al", 0.4808, 0.738, 0.6653], ["O", 0.3942, 0.0985, 0.6416], ["O", 0.2089, 0.0758, 0.8007], ["O", 0.4236, 0.3182, 0.5403], ["N", 0.8439, 0.4314, 0.9708], ["O", 0.0319, 0.406, 0.85], ["O", 0.1615, 0.5144, 0.7851], ["O", 0.8492, 0.3984, 0.7941], ["O", 0.6862, 0.8399, 0.5322], ["Al", 0.1005, 0.4194, 0.8978], ["La", 0.8698, 0.6423, 0.9354], ["La", 0.3423, 0.5913, 0.589], ["La", 0.1853, 0.3179, 0.8029], ["Al", 0.1034, 0.4606, 0.6269], ["La", 0.7534, 0.8176, 0.8554], ["O", 0.5199, 0.5728, 0.8393], ["N", 0.961, 0.3812, 0.6102], ["Al", 0.011, 0.8158, 0.7485], ["La", 0.99, 0.0297, 0.6815], ["O", 0.3233, 0.7198, 0.8744], ["La", 0.7925, 0.1692, 0.6163], ["La", 0.7083, 0.8804, 0.7008], ["O", 0.5981, 0.1459, 0.8774], ["O", 0.4743, 0.8857, 0.6887], ["N", 0.3118, 0.9336, 0.9505], ["O", 0.9862, 0.2138, 0.7988], ["La", 0.4364, 0.7487, 0.8181], ["N", 0.8677, 0.7055, 0.5914], ["La", 0.4407, 0.2975, 0.882], ["O", 0.5031, 0.111, 0.7215], ["N", 0.8366, 0.8657, 0.4532], ["La", 0.1988, 0.1582, 0.9222]]}, "structure_after_r2scan": {"lattice_angstrom": [[11.361, 0.0, 0.0], [0.0, 11.361, 0.0], [0.0, 0.0, 33.508]], "sites_fractional": [["Ge", 0.9572, 0.9668, 0.4397], ["Ge", 0.3049, 0.3005, 0.4207], ["Ge", 0.9854, 0.488, 0.4242], ["Ge", 0.281, 0.7877, 0.4341], ["Ge", 0.4869, 0.9859, 0.4212], ["Ge", 0.7768, 0.2781, 0.4286], ["Ge", 0.4558, 0.4625, 0.4227], ["Ge", 0.738, 0.7626, 0.4296], ["Ge", 0.1311, 0.3785, 0.3802], ["Ge", 0.3756, 0.1302, 0.3798], ["Ge", 0.1186, 0.8779, 0.3882], ["Ge", 0.3727, 0.6316, 0.3829], ["Ge", 0.6259, 0.378, 0.3835], ["Ge", 0.8754, 0.1192, 0.3854], ["Ge", 0.6281, 0.8743, 0.3784], ["Ge", 0.8682, 0.6388, 0.3837], ["Ge", 0.0005, 0.2471, 0.3412], ["Ge", 0.2446, 0.9996, 0.3416], ["Ge", 0.0034, 0.7515, 0.3412], ["Ge", 0.2517, 0.5063, 0.3387], ["Ge", 0.5052, 0.2515, 0.339], ["Ge", 0.7522, 0.0036, 0.3393], ["Ge", 0.4996, 0.7492, 0.3389], ["Ge", 0.7522, 0.5034, 0.341], ["Ge", 0.125, 0.125, 0.2967], ["Ge", 0.375, 0.375, 0.2967], ["Ge", 0.125, 0.625, 0.2967], ["Ge", 0.375, 0.875, 0.2967], ["Ge", 0.625, 0.125, 0.2967], ["Ge", 0.875, 0.375, 0.2967], ["Ge", 0.625, 0.625, 0.2967], ["Ge", 0.875, 0.875, 0.2967], ["Ge", 0.0, 0.0, 0.2543], ["Ge", 0.25, 0.25, 0.2543], ["Ge", 0.0, 0.5, 0.2543], ["Ge", 0.25, 0.75, 0.2543], ["Ge", 0.5, 0.0, 0.2543], ["Ge", 0.75, 0.25, 0.2543], ["Ge", 0.5, 0.5, 0.2543], ["Ge", 0.75, 0.75, 0.2543], ["Ge", 0.125, 0.375, 0.2119], ["Ge", 0.375, 0.125, 0.2119], ["Ge", 0.125, 0.875, 0.2119], ["Ge", 0.375, 0.625, 0.2119], ["Ge", 0.625, 0.375, 0.2119], ["Ge", 0.875, 0.125, 0.2119], ["Ge", 0.625, 0.875, 0.2119], ["Ge", 0.875, 0.625, 0.2119], ["Ge", 0.0, 0.25, 0.1695], ["Ge", 0.25, 0.0, 0.1695], ["Ge", 0.0, 0.75, 0.1695], ["Ge", 0.25, 0.5, 0.1695], ["Ge", 0.5, 0.25, 0.1695], ["Ge", 0.75, 0.0, 0.1695], ["Ge", 0.5, 0.75, 0.1695], ["Ge", 0.75, 0.5, 0.1695], ["Ge", 0.125, 0.125, 0.1271], ["Ge", 0.375, 0.375, 0.1271], ["Ge", 0.125, 0.625, 0.1271], ["Ge", 0.375, 0.875, 0.1271], ["Ge", 0.625, 0.125, 0.1271], ["Ge", 0.875, 0.375, 0.1271], ["Ge", 0.625, 0.625, 0.1271], ["Ge", 0.875, 0.875, 0.1271], ["Ge", 0.9993, 0.0083, 0.0822], ["Ge", 0.2422, 0.2533, 0.0809], ["Ge", 0.0066, 0.4968, 0.0862], ["Ge", 0.2574, 0.7405, 0.0858], ["Ge", 0.4934, 0.0044, 0.0839], ["Ge", 0.7543, 0.2424, 0.0821], ["Ge", 0.506, 0.4913, 0.0861], ["Ge", 0.7456, 0.7557, 0.0864], ["Ge", 0.1265, 0.3961, 0.035], ["Ge", 0.3596, 0.115, 0.0394], ["Ge", 0.1386, 0.8734, 0.0462], ["Ge", 0.3819, 0.6108, 0.0429], ["Ge", 0.6129, 0.3575, 0.0417], ["Ge", 0.8898, 0.1421, 0.0329], ["Ge", 0.6252, 0.8846, 0.042], ["Ge", 0.8676, 0.6149, 0.0496], ["Ge", 0.9753, 0.3431, 0.9836], ["Ge", 0.2576, 0.9674, 0.9936], ["Ge", 0.9678, 0.7772, 0.0195], ["Ge", 0.2994, 0.4776, 0.9902], ["Ge", 0.4626, 0.2533, 0.9958], ["Ge", 0.7742, 0.9789, 0.9993], ["Ge", 0.5518, 0.7045, 0.0134], ["Ge", 0.7357, 0.4994, 0.0072], ["La", 0.2367, 0.2233, 0.6777], ["N", 0.0461, 0.3165, 0.9372], ["O", 0.0578, 0.8207, 0.7964], ["La", 0.9521, 0.9911, 0.9297], ["O", 0.3988, 0.7512, 0.615], ["N", 0.112, 0.6072, 0.6126], ["O", 0.0817, 0.8666, 0.6039], ["Al", 0.0372, 0.7244, 0.5839], ["N", 0.876, 0.8529, 0.9853], ["La", 0.8436, 0.2076, 0.751], ["O", 0.3192, 0.5834, 0.9513], ["La", 0.2107, 0.6119, 0.7249], ["Al", 0.1572, 0.6142, 0.4991], ["O", 0.4987, 0.4594, 0.6205], ["O", 0.5522, 0.1076, 0.5448], ["N", 0.8972, 0.3704, 0.444], ["Al", 0.9141, 0.3935, 0.67], ["N", 0.2796, 0.2763, 0.4735], ["O", 0.5618, 0.8151, 0.8842], ["La", 0.0247, 0.0179, 0.8202], ["N", 0.0107, 0.0462, 0.4814], ["La", 0.6982, 0.5318, 0.6079], ["La", 0.6327, 0.3832, 0.518], ["O", 0.8478, 0.8744, 0.6576], ["O", 0.4156, 0.9601, 0.8102], ["O", 0.1958, 0.3491, 0.6189], ["La", 0.2722, 0.9334, 0.7447], ["N", 0.6234, 0.6823, 0.6683], ["Al", 0.675, 0.5592, 0.7042], ["La", 0.7161, 0.4941, 0.8276], ["O", 0.2092, 0.0157, 0.6848], ["O", 0.9459, 0.8123, 0.8978], ["La", 0.8384, 0.7134, 0.5154], ["N", 0.4686, 0.4796, 0.4759], ["O", 0.0706, 0.5757, 0.9095], ["O", 0.7376, 0.6278, 0.8956], ["La", 0.9764, 0.4674, 0.549], ["La", 0.5099, 0.9938, 0.9171], ["Al", 0.7193, 0.1724, 0.8445], ["La", 0.934, 0.6795, 0.6666], ["Al", 0.4628, 0.461, 0.6713], ["O", 0.7351, 0.0424, 0.7374], ["O", 0.3781, 0.5932, 0.6763], ["N", 0.0474, 0.2498, 0.5435], ["La", 0.7146, 0.8697, 0.5992], ["Al", 0.0708, 0.2662, 0.5972], ["N", 0.7785, 0.5169, 0.5348], ["La", 0.0496, 0.6386, 0.8309], ["La", 0.0476, 0.0216, 0.5531], ["O", 0.0757, 0.0686, 0.8856], ["Al", 0.7684, 0.7093, 0.7748], ["N", 0.6475, 0.6198, 0.9819], ["N", 0.6358, 0.046, 0.6467], ["O", 0.5523, 0.0606, 0.4614], ["N", 0.8009, 0.5056, 0.6735], ["O", 0.5287, 0.181, 0.9547], ["La", 0.4872, 0.2418, 0.6025], ["La", 0.3853, 0.0992, 0.509], ["Al", 0.9202, 0.3234, 0.8319], ["O", 0.1275, 0.0253, 0.9681], ["N", 0.808, 0.2849, 0.8677], ["O", 0.0584, 0.1291, 0.6209], ["O", 0.9981, 0.9952, 0.7439], ["La", 0.6031, 0.0154, 0.7864], ["N", 0.3902, 0.8936, 0.4501], ["La", 0.2851, 0.9206, 0.6179], ["N", 0.2746, 0.6981, 0.4769], ["La", 0.4743, 0.2817, 0.7457], ["N", 0.0462, 0.6881, 0.5305], ["O", 0.7256, 0.2365, 0.4768], ["O", 0.4115, 0.3145, 0.6742], ["La", 0.4923, 0.6987, 0.4968], ["O", 0.3534, 0.1034, 0.8809], ["Al", 0.49, 0.0342, 0.6727], ["O", 0.2722, 0.307, 0.7406], ["O", 0.7395, 0.0286, 0.9495], ["La", 0.0612, 0.2493, 0.4764], ["La", 0.2181, 0.7405, 0.9243], ["Al", 0.3414, 0.087, 0.8281], ["O", 0.2306, 0.3536, 0.881], ["O", 0.0623, 0.5198, 0.4695], ["O", 0.8261, 0.0259, 0.5715], ["O", 0.6909, 0.5924, 0.7554], ["O", 0.8556, 0.7766, 0.7378], ["O", 0.7845, 0.03, 0.8353], ["La", 0.7111, 0.0362, 0.5065], ["La", 0.7212, 0.2732, 0.9303], ["O", 0.3318, 0.7473, 0.7592], ["La", 0.5376, 0.6105, 0.9121], ["O", 0.6791, 0.3144, 0.5889], ["O", 0.5647, 0.4472, 0.7099], ["O", 0.8893, 0.2456, 0.6852], ["O", 0.5904, 0.4111, 0.9101], ["Al", 0.3431, 0.4012, 0.5042], ["N", 0.3541, 0.3416, 0.9694], ["N", 0.8429, 0.6641, 0.8203], ["O", 0.3913, 0.2335, 0.8136], ["O", 0.6578, 0.2139, 0.796], ["O", 0.2392, 0.5008, 0.5258], ["O", 0.056, 0.4622, 0.6849], ["O", 0.2615, 0.0151, 0.5557], ["N", 0.0918, 0.777, 0.7079], ["O", 0.6569, 0.8147, 0.7908], ["O", 0.5035, 0.6038, 0.551], ["Al", 0.4675, 0.7257, 0.6624], ["O", 0.3842, 0.0959, 0.6394], ["O", 0.2108, 0.0747, 0.8009], ["O", 0.421, 0.3246, 0.542], ["N", 0.841, 0.4325, 0.9713], ["O", 0.0241, 0.423, 0.8502], ["O", 0.1639, 0.5294, 0.7866], ["O", 0.8463, 0.3841, 0.7901], ["O", 0.673, 0.8379, 0.5309], ["Al", 0.0944, 0.4222, 0.8979], ["La", 0.8824, 0.6403, 0.9371], ["La", 0.3376, 0.5641, 0.5901], ["La", 0.1861, 0.3281, 0.8025], ["Al", 0.0952, 0.4648, 0.6336], ["La", 0.7582, 0.8164, 0.8585], ["O", 0.5182, 0.5576, 0.8437], ["N", 0.96, 0.3784, 0.6155], ["Al", 0.9985, 0.836, 0.7478], ["La", 0.0141, 0.9861, 0.6721], ["O", 0.2946, 0.7208, 0.8679], ["La", 0.794, 0.1758, 0.6204], ["La", 0.6921, 0.879, 0.7001], ["O", 0.5985, 0.1522, 0.8771], ["O", 0.4535, 0.8778, 0.681], ["N", 0.3495, 0.8984, 0.9572], ["O", 0.0007, 0.2176, 0.8035], ["La", 0.4359, 0.7373, 0.8185], ["N", 0.8653, 0.7088, 0.5911], ["La", 0.4439, 0.3091, 0.8788], ["O", 0.466, 0.0855, 0.7236], ["N", 0.835, 0.8732, 0.4548], ["La", 0.2039, 0.177, 0.9257]]}, "definitions": "The barrier for holes is the channel's valence edge less the insulator's, and that for electrons is the insulator's conduction edge less the channel's. By our own rule, the glass's valence edge passes over one filled level for every 20 anions, which in oxides usually puts it 0.2 to 0.7 eV under the highest, and with nitrogen can put it further. Its conduction edge passes over up to as many empty levels that are spread over fewer than ten atoms.", "notes_on_the_results": {"why_null": "Most of this design's stacks have no gap, so charge can cross their interfaces and pin the line-up. The mean barriers are left null, as are those of each stack with no gap."}, "run_times": ["r²SCAN and HSE06 on the channel's crystal in our DFT code (8 atoms): 44 s on 16 vCPUs (Intel Xeon).", "melt, quench and vibrations of the glass with PET-MAD, 6 runs (99 atoms): 1,739 to 2,345 s each on 4 vCPUs (AMD EPYC).", "r²SCAN relaxation of the glass in our DFT code, 6 runs (99 atoms): 188 to 431 s each on 16 vCPUs (AMD EPYC).", "levels of the glass in our DFT code, once with HSE06 and twice with dielectric-dependent PBE0, 6 runs (99 atoms): 230 to 363 s each on 16 vCPUs (AMD EPYC).", "melt and quench of the insulator on the channel with PET-MAD, 10 runs (224 atoms): 849 to 2,322 s each on 16 vCPUs (AMD EPYC).", "r²SCAN relaxation of the stack in our DFT code, 10 runs (224 atoms): 417 to 1,387 s each on 16 vCPUs (Intel Xeon)."]}